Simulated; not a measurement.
{"series": "Adatoms on bare ZrN(100)", "what_changes": "the adatom", "about": "These values are gathered from the members' own records, and the series may have further members that aren't given here. A pair of members is compared in the methods that have both. The methods disagree on it if two put it in opposite orders, each by more than any stated margin, and it's otherwise too close to tell if one is within that margin. Signs are counted likewise. A percentage is null where the mean size is within the margin. Agreement between methods doesn't show that they're right.", "quantities": [{"quantity": "barrier for hopping, in the easiest direction, in eV", "methods_and_checks": ["Plane-wave PAW in the DFT code. Sites and paths were searched on a learned potential that was corrected to each member's first method, and were converged in every semilocal one, while any hybrid's values are single points. A barrier for hopping is the highest saddle on the lowest route that was found from the adatom's lowest site to a copy of it, less that site's energy. On flat faces, mostly of metals, r²SCAN+rVV10's barriers have a median error of 26% against 87 measurements, which misses our mark of 20%. Only 9 of them weren't on metals."], "members": [{"member": "H", "note": "Its own record lists a doubt.", "r²SCAN+rVV10": 0.303, "rev-vdW-DF2": 0.254, "RPBE": 0.332}, {"member": "B", "note": "Its own record lists a doubt.", "r²SCAN+rVV10": 2.344, "rev-vdW-DF2": 2.164, "RPBE": 2.094}, {"member": "C", "note": "Its own record lists a doubt.", "r²SCAN+rVV10": 2.06, "rev-vdW-DF2": 1.937, "RPBE": 1.876}, {"member": "N", "note": "Its own record lists a doubt.", "r²SCAN+rVV10": 0.678, "rev-vdW-DF2": 0.46, "RPBE": 0.581}, {"member": "O", "note": "Its own record lists a doubt.", "r²SCAN+rVV10": 0.322, "rev-vdW-DF2": 0.3, "RPBE": 0.455}, {"member": "F", "note": "Its own record lists a doubt.", "r²SCAN+rVV10": 0.564, "rev-vdW-DF2": 0.556, "RPBE": 0.671}, {"member": "Na", "note": "Its own record lists a doubt.", "r²SCAN+rVV10": 0.091, "rev-vdW-DF2": 0.078, "RPBE": 0.032}, {"member": "Mg", "note": "Its own record lists a doubt.", "r²SCAN+rVV10": 0.503, "rev-vdW-DF2": 0.361, "RPBE": 0.335}, {"member": "Al", "note": "Its own record lists a doubt.", "r²SCAN+rVV10": 1.295, "rev-vdW-DF2": 1.043, "RPBE": 1.044}, {"member": "Si", "note": "Its own record lists a doubt.", "r²SCAN+rVV10": 2.123, "rev-vdW-DF2": 1.808, "RPBE": 1.82}, {"member": "P", "note": "Its own record lists a doubt.", "r²SCAN+rVV10": 1.328, "rev-vdW-DF2": 1.378, "RPBE": 1.19}, {"member": "S", "note": "Its own record lists a doubt.", "r²SCAN+rVV10": 0.225, "rev-vdW-DF2": 0.217, "RPBE": 0.115}, {"member": "Cl", "note": "Its own record lists a doubt.", "r²SCAN+rVV10": 0.189, "rev-vdW-DF2": 0.174, "RPBE": 0.26}, {"member": "Ti", "note": "Its own record lists a doubt.", "r²SCAN+rVV10": 1.128, "rev-vdW-DF2": 0.879, "RPBE": 0.971}, {"member": "V", "note": "Its own record lists a doubt.", "r²SCAN+rVV10": 1.127, "rev-vdW-DF2": 1.081, "RPBE": 1.113}, {"member": "Cr", "note": "Its own record lists a doubt.", "r²SCAN+rVV10": 0.563, "rev-vdW-DF2": 0.671, "RPBE": 0.464}, {"member": "Mn", "note": "Its own record lists a doubt.", "r²SCAN+rVV10": 0.621, "rev-vdW-DF2": 0.596, "RPBE": 0.458}, {"member": "Fe", "note": "Its own record lists a doubt.", "r²SCAN+rVV10": 1.011, "rev-vdW-DF2": 0.873, "RPBE": 0.778}, {"member": "Co", "note": "Its own record lists a doubt.", "r²SCAN+rVV10": 0.538, "rev-vdW-DF2": 0.848, "RPBE": 0.655}, {"member": "Ni", "note": "Its own record lists a doubt.", "r²SCAN+rVV10": 0.802, "rev-vdW-DF2": 0.596, "RPBE": 0.503}, {"member": "Cu", "note": "Its own record lists a doubt.", "r²SCAN+rVV10": 0.032, "rev-vdW-DF2": 0.07, "RPBE": 0.029}, {"member": "Zn", "note": "Its own record lists a doubt.", "r²SCAN+rVV10": 0.215, "rev-vdW-DF2": 0.071, "RPBE": 0.029}, {"member": "Ga", "note": "Its own record lists a doubt.", "r²SCAN+rVV10": 0.894, "rev-vdW-DF2": 0.665, "RPBE": 0.646}, {"member": "Ge", "note": "Its own record lists a doubt.", "r²SCAN+rVV10": 1.703, "rev-vdW-DF2": 1.421, "RPBE": 1.403}, {"member": "Y", "note": "Its own record lists a doubt.", "r²SCAN+rVV10": 0.821, "rev-vdW-DF2": 0.584, "RPBE": 0.644}, {"member": "Zr", "note": "Its own record lists a doubt.", "r²SCAN+rVV10": 1.016, "rev-vdW-DF2": 0.76, "RPBE": 0.864}, {"member": "Nb", "note": "Its own record lists a doubt.", "r²SCAN+rVV10": 1.253, "rev-vdW-DF2": 1.068, "RPBE": 1.142}, {"member": "Mo", "note": "Its own record lists a doubt.", "rev-vdW-DF2": 1.274, "RPBE": 1.32}, {"member": "Ru", "note": "Its own record lists a doubt.", "r²SCAN+rVV10": 1.114, "rev-vdW-DF2": 1.19, "RPBE": 1.195}, {"member": "Rh", "note": "Its own record lists a doubt.", "r²SCAN+rVV10": 0.845, "rev-vdW-DF2": 0.843, "RPBE": 0.766}, {"member": "Pd", "note": "Its own record lists a doubt.", "r²SCAN+rVV10": 0.185, "rev-vdW-DF2": 0.153, "RPBE": 0.064}, {"member": "Ag", "note": "Its own record lists a doubt.", "r²SCAN+rVV10": 0.083, "rev-vdW-DF2": 0.076, "RPBE": 0.016}, {"member": "In", "note": "Its own record lists a doubt.", "r²SCAN+rVV10": 0.662, "rev-vdW-DF2": 0.51, "RPBE": 0.468}, {"member": "Sn", "note": "Its own record lists a doubt.", "r²SCAN+rVV10": 1.468, "rev-vdW-DF2": 1.229, "RPBE": 1.177}, {"member": "Sb", "note": "Its own record lists a doubt.", "r²SCAN+rVV10": 0.849, "rev-vdW-DF2": 0.952, "RPBE": 0.715}, {"member": "Hf", "note": "Its own record lists a doubt.", "r²SCAN+rVV10": 1.079, "rev-vdW-DF2": 0.796, "RPBE": 0.897}, {"member": "Ta", "note": "Its own record lists a doubt.", "r²SCAN+rVV10": 1.404, "rev-vdW-DF2": 1.18, "RPBE": 1.025}, {"member": "W", "note": "Its own record lists a doubt.", "r²SCAN+rVV10": 1.711, "rev-vdW-DF2": 1.592}, {"member": "Re", "note": "Its own record lists a doubt.", "r²SCAN+rVV10": 1.521, "rev-vdW-DF2": 1.789, "RPBE": 1.508}, {"member": "Os", "note": "Its own record lists a doubt.", "r²SCAN+rVV10": 1.299, "rev-vdW-DF2": 1.534, "RPBE": 1.309}, {"member": "Ir", "note": "Its own record lists a doubt.", "r²SCAN+rVV10": 0.817, "rev-vdW-DF2": 0.725, "RPBE": 0.606}, {"member": "Pt", "note": "Its own record lists a doubt.", "r²SCAN+rVV10": 0.259, "rev-vdW-DF2": 0.21, "RPBE": 0.336}, {"member": "Au", "note": "Its own record lists a doubt.", "r²SCAN+rVV10": 0.076, "rev-vdW-DF2": 0.068, "RPBE": 0.042}, {"member": "Pb", "note": "Its own record lists a doubt.", "r²SCAN+rVV10": 1.205, "rev-vdW-DF2": 1.014, "RPBE": 0.947}, {"member": "Bi", "note": "Its own record lists a doubt.", "r²SCAN+rVV10": 0.69, "rev-vdW-DF2": 0.809, "RPBE": 0.572}], "agreement": {"margin": 0.02, "all methods": {"on_each_member's_sign": {"agree": 44, "disagree": 0, "too_close_to_tell": 1}, "on_each_pair's_order": {"agree": 875, "disagree": 72, "too_close_to_tell": 42}}, "r²SCAN+rVV10 against rev-vdW-DF2": {"on_each_member's_sign": {"agree": 44, "disagree": 0}, "on_each_pair's_order": {"agree": 857, "disagree": 53, "too_close_to_tell": 36}, "mean_difference": 0.078, "mean_absolute_difference_as_percent_of_the_mean_size": 17.0, "mean_absolute_difference_in_changes_between_members_as_percent_of_their_mean_size": 27.2}, "RPBE against rev-vdW-DF2": {"on_each_member's_sign": {"agree": 43, "disagree": 0, "too_close_to_tell": 1}, "on_each_pair's_order": {"agree": 868, "disagree": 37, "too_close_to_tell": 41}, "mean_difference": -0.0409, "mean_absolute_difference_as_percent_of_the_mean_size": 11.9, "mean_absolute_difference_in_changes_between_members_as_percent_of_their_mean_size": 20.7}}}, {"quantity": "adsorption energy, in eV", "methods_and_checks": ["Plane-wave PAW in the DFT code. Sites and paths were searched on a learned potential that was corrected to each member's first method, and were converged in every semilocal one, while any hybrid's values are single points. An adsorption energy is from the clean slab and the free atom, and is negative where the atom binds. Against 26 measured adsorption energies of metal atoms, nearly all on metals, r²SCAN+rVV10's median error is 26% (0.53 eV; always guessing the measured median gives 15%), and it binds too strongly in 21. That misses our mark of 10%."], "members": [{"member": "H", "note": "Its own record lists a doubt.", "r²SCAN+rVV10": -2.678, "rev-vdW-DF2": -2.566, "RPBE": -2.406}, {"member": "B", "note": "Its own record lists a doubt.", "r²SCAN+rVV10": -5.559, "rev-vdW-DF2": -5.264, "RPBE": -4.878}, {"member": "C", "note": "Its own record lists a doubt.", "r²SCAN+rVV10": -6.304, "rev-vdW-DF2": -6.233, "RPBE": -5.781}, {"member": "N", "note": "Its own record lists a doubt.", "r²SCAN+rVV10": -4.439, "rev-vdW-DF2": -4.476, "RPBE": -4.163}, {"member": "O", "note": "Its own record lists a doubt.", "r²SCAN+rVV10": -6.474, "rev-vdW-DF2": -6.41, "RPBE": -6.182}, {"member": "F", "note": "Its own record lists a doubt.", "r²SCAN+rVV10": -6.18, "rev-vdW-DF2": -6.127, "RPBE": -5.801}, {"member": "Na", "note": "Its own record lists a doubt.", "r²SCAN+rVV10": -0.905, "rev-vdW-DF2": -0.852, "RPBE": -0.605}, {"member": "Mg", "note": "Its own record lists a doubt.", "r²SCAN+rVV10": -1.263, "rev-vdW-DF2": -0.915, "RPBE": -0.602}, {"member": "Al", "note": "Its own record lists a doubt.", "r²SCAN+rVV10": -3.523, "rev-vdW-DF2": -3.096, "RPBE": -2.688}, {"member": "Si", "note": "Its own record lists a doubt.", "r²SCAN+rVV10": -5.124, "rev-vdW-DF2": -4.754, "RPBE": -4.257}, {"member": "P", "note": "Its own record lists a doubt.", "r²SCAN+rVV10": -4.617, "rev-vdW-DF2": -4.474, "RPBE": -3.855}, {"member": "S", "note": "Its own record lists a doubt.", "r²SCAN+rVV10": -5.148, "rev-vdW-DF2": -4.793, "RPBE": -4.403}, {"member": "Cl", "note": "Its own record lists a doubt.", "r²SCAN+rVV10": -4.916, "rev-vdW-DF2": -4.612, "RPBE": -4.329}, {"member": "Ti", "note": "Its own record lists a doubt.", "r²SCAN+rVV10": -3.137, "rev-vdW-DF2": -3.547, "RPBE": -2.844}, {"member": "V", "note": "Its own record lists a doubt.", "r²SCAN+rVV10": -2.792, "rev-vdW-DF2": -3.139, "RPBE": -2.447}, {"member": "Cr", "note": "Its own record lists a doubt.", "r²SCAN+rVV10": -1.739, "rev-vdW-DF2": -1.952, "RPBE": -1.319}, {"member": "Mn", "note": "Its own record lists a doubt.", "r²SCAN+rVV10": -2.1, "rev-vdW-DF2": -1.976, "RPBE": -1.462}, {"member": "Fe", "note": "Its own record lists a doubt.", "r²SCAN+rVV10": -3.105, "rev-vdW-DF2": -2.994, "RPBE": -2.345}, {"member": "Co", "note": "Its own record lists a doubt.", "r²SCAN+rVV10": -2.93, "rev-vdW-DF2": -3.252, "RPBE": -2.467}, {"member": "Ni", "note": "Its own record lists a doubt.", "r²SCAN+rVV10": -3.32, "rev-vdW-DF2": -3.476, "RPBE": -2.761}, {"member": "Cu", "note": "Its own record lists a doubt.", "r²SCAN+rVV10": -2.476, "rev-vdW-DF2": -2.246, "RPBE": -1.837}, {"member": "Zn", "note": "Its own record lists a doubt.", "r²SCAN+rVV10": -0.91, "rev-vdW-DF2": -0.519, "RPBE": -0.141}, {"member": "Ga", "note": "Its own record lists a doubt.", "r²SCAN+rVV10": -3.038, "rev-vdW-DF2": -2.599, "RPBE": -2.077}, {"member": "Ge", "note": "Its own record lists a doubt.", "r²SCAN+rVV10": -4.518, "rev-vdW-DF2": -4.129, "RPBE": -3.517}, {"member": "Y", "note": "Its own record lists a doubt.", "r²SCAN+rVV10": -3.274, "rev-vdW-DF2": -3.11, "RPBE": -2.408}, {"member": "Zr", "note": "Its own record lists a doubt.", "r²SCAN+rVV10": -3.917, "rev-vdW-DF2": -4.236, "RPBE": -3.423}, {"member": "Nb", "note": "Its own record lists a doubt.", "r²SCAN+rVV10": -3.775, "rev-vdW-DF2": -4.34, "RPBE": -3.355}, {"member": "Mo", "note": "Its own record lists a doubt.", "r²SCAN+rVV10": -2.611, "rev-vdW-DF2": -3.436, "RPBE": -2.37}, {"member": "Ru", "note": "Its own record lists a doubt.", "r²SCAN+rVV10": -4.492, "rev-vdW-DF2": -4.991, "RPBE": -3.973}, {"member": "Rh", "note": "Its own record lists a doubt.", "r²SCAN+rVV10": -4.537, "rev-vdW-DF2": -4.902, "RPBE": -3.95}, {"member": "Pd", "note": "Its own record lists a doubt.", "r²SCAN+rVV10": -3.478, "rev-vdW-DF2": -3.145, "RPBE": -2.385}, {"member": "Ag", "note": "Its own record lists a doubt.", "r²SCAN+rVV10": -2.138, "rev-vdW-DF2": -1.971, "RPBE": -1.495}, {"member": "In", "note": "Its own record lists a doubt.", "r²SCAN+rVV10": -2.555, "rev-vdW-DF2": -2.219, "RPBE": -1.608}, {"member": "Sn", "note": "Its own record lists a doubt.", "r²SCAN+rVV10": -3.886, "rev-vdW-DF2": -3.557, "RPBE": -2.87}, {"member": "Sb", "note": "Its own record lists a doubt.", "r²SCAN+rVV10": -3.509, "rev-vdW-DF2": -3.403, "RPBE": -2.616}, {"member": "Hf", "note": "Its own record lists a doubt.", "r²SCAN+rVV10": -4.26, "rev-vdW-DF2": -4.106, "RPBE": -3.354}, {"member": "Ta", "note": "Its own record lists a doubt.", "r²SCAN+rVV10": -4.715, "rev-vdW-DF2": -4.793, "RPBE": -3.911}, {"member": "W", "note": "Its own record lists a doubt.", "r²SCAN+rVV10": -3.988, "rev-vdW-DF2": -4.605, "RPBE": -3.482}, {"member": "Re", "note": "Its own record lists a doubt.", "r²SCAN+rVV10": -4.14, "rev-vdW-DF2": -4.392, "RPBE": -3.39}, {"member": "Os", "note": "Its own record lists a doubt.", "r²SCAN+rVV10": -5.34, "rev-vdW-DF2": -5.598, "RPBE": -4.582}, {"member": "Ir", "note": "Its own record lists a doubt.", "r²SCAN+rVV10": -5.708, "rev-vdW-DF2": -5.809, "RPBE": -4.83}, {"member": "Pt", "note": "Its own record lists a doubt.", "r²SCAN+rVV10": -5.269, "rev-vdW-DF2": -5.077, "RPBE": -4.37}, {"member": "Au", "note": "Its own record lists a doubt.", "r²SCAN+rVV10": -3.528, "rev-vdW-DF2": -3.22, "RPBE": -2.696}, {"member": "Pb", "note": "Its own record lists a doubt.", "r²SCAN+rVV10": -3.352, "rev-vdW-DF2": -3.152, "RPBE": -2.419}, {"member": "Bi", "note": "Its own record lists a doubt.", "r²SCAN+rVV10": -3.015, "rev-vdW-DF2": -3.047, "RPBE": -2.222}], "agreement": {"margin": 0.02, "all methods": {"on_each_member's_sign": {"agree": 45, "disagree": 0}, "on_each_pair's_order": {"agree": 886, "disagree": 89, "too_close_to_tell": 15}}, "rev-vdW-DF2 against r²SCAN+rVV10": {"on_each_member's_sign": {"agree": 45, "disagree": 0}, "on_each_pair's_order": {"agree": 904, "disagree": 71, "too_close_to_tell": 15}, "mean_difference": 0.026, "mean_absolute_difference_as_percent_of_the_mean_size": 7.1, "mean_absolute_difference_in_changes_between_members_as_percent_of_their_mean_size": 22.6}, "RPBE against r²SCAN+rVV10": {"on_each_member's_sign": {"agree": 45, "disagree": 0}, "on_each_pair's_order": {"agree": 922, "disagree": 55, "too_close_to_tell": 13}, "mean_difference": 0.662, "mean_absolute_difference_as_percent_of_the_mean_size": 17.7, "mean_absolute_difference_in_changes_between_members_as_percent_of_their_mean_size": 17.4}}}]}